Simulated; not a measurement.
{"material": "amorphous Al₂Ba₂O₅ on GaN", "family": "amorphous insulators on GaN and silicon carbide", "design": {"channel": "GaN", "host": "Al", "guest": "Ba", "share": 0.5, "nitrogen": 0}, "what": "band alignment of amorphous Al₂Ba₂O₅ on GaN(0001)", "method": "The line-up is the mean of 10 stacks in r²SCAN, and the insulator's edges are the median of 6 vibrating cells in dielectric-dependent PBE0. All were quenched with the learned potential PET-MAD. The channel's edges are HSE06's, with spin–orbit coupling. The code is our DFT code, but for the channel's lattice and spin–orbit shift and the permittivity, which are VASP's. The interfaces are abrupt, with no interlayer. A stack has a gap if r²SCAN gives it over 0.3 eV at its one k-point. The others are averaged in, and the barriers are unsound if they are the majority. VASP is version 6.6.1, in our patched build r9 for the channel, and our patched build r10 for the permittivity. Stacks and cells of the glass are tested by their structures, with limits of our own, and those that fail are left out of the means. A stack fails if no chain of bonds leads through its insulator, if it holds a molecule of N₂, or if it partly crystallised. A cell of the glass fails for either of the last two reasons, and also counts as partly crystallised if neighbouring cations' bond-order vectors q₆ overlap by over 0.5 on average. One with a bond between two anions is also run in r²SCAN on 2×2×2 k-points, and fails unless it has a gap of at least 0.5 eV there. Any that fail several tests are counted under only one. The method's own check against measurements was made without these tests. PET-MAD gives forces in two ways, as the gradient of its energy and by a quicker direct prediction, which needn't agree with it. The glass alone was quenched with the gradient. The stacks, and the glasses in the method's own check against measurements, were quenched with the direct forces. On average, the middles of the stacks' films are 90% as dense as the glass. The optical permittivity is from r²SCAN in VASP.", "check_against_measurements": {"summary": "Barriers for holes were compared with 18 photoemission values from three groups, mostly of simple oxides on GaN. A change of insulator within one group's values was 0.63 eV off, against 1.03 eV for predicting no change, but among the metal oxides alone it was hardly better than predicting no change. Barriers for electrons failed the same check (1.6 eV off, no better than no change), and oxynitrides, the interface's own dipole and the other properties are unchecked.", "properties": {"barrier for holes": {"bar": "missed, with an error in a change of 0.63 eV, where 0.5 was allowed and predicting no change gives 1.03", "least_change_taken_as_resolved": "0.65 eV"}}, "failed": {"barrier for electrons": "an error in a change of 1.63 eV, against a bar of 0.50 and 1.60 for predicting no change"}}, "known_limit": "Against 12 measured cases on GaN and SiC, ten of this method's conduction edges were within about 0.8 eV, as often high as low. MgO's was about 3 eV too low, and that of an oxide of Al and Ti 1.5 eV too high. So a change in the barrier for electrons between insulators was no better than predicting none.", "caveats": ["By our own rule, a cell is partly crystallised if its cations' strongest Bragg peak is over half a perfect crystal's. Glassy ones have 0.15 to 0.4 of it, and some lie between.", "The hybrid's gaps of these glasses can miss those of real films by about 2 eV either way. Silica's is 9.9 eV against a measured 8.9 (Afanas'ev and Stesmans, 2000), and MgO's barriers on GaN are 2.3 eV for holes and 0.1 for electrons, against a measured 1.2 and 2.8 (Supardan and colleagues, 2019)."], "against_photoemission": "This very pair wasn't compared. In the check's Al₂O₃ on GaN, the insulator's conduction edge over the channel's valence edge is 0.13 eV above the median of 3 series of measurements (whose values span 0.8 eV), and the barrier for holes is within 0.1 eV of the median of 2 series of measurements (whose values span 0.8 eV). In the check's Al₀.₆₄Ti₀.₃₆O₁.₆₈ on GaN, the insulator's conduction edge over the channel's valence edge is 1.55 eV above one group's measured value, and the barrier for holes is 0.66 eV above one group's measured value. This design may miss by another amount.", "percent_of_stacks_with_a_gap": 90.0, "channel_gap_ev": 3.154, "values": {"electron_barrier_ev": 1.644, "hole_barrier_ev": 0.768, "insulator_gap_ev": 5.566, "density_g_cm3": 4.263, "optical_permittivity": 2.956}, "standard_errors_of_sampling": {"electron_barrier_ev": 0.199, "hole_barrier_ev": 0.158, "insulator_gap_ev": 0.15, "density_g_cm3": 0.047, "optical_permittivity": 0.026}, "tests_of_the_structures": {"stacks": {"calculated": 10, "passed": 10}, "cells_of_the_glass": {"calculated": 6, "passed": 6}}, "definitions": "The barrier for holes is the channel's valence edge less the insulator's, and that for electrons is the insulator's conduction edge less the channel's. By our own rule, the glass's valence edge passes over one filled level for every 20 anions, which in oxides usually puts it 0.2 to 0.7 eV under the highest, and with nitrogen can put it further. Its conduction edge passes over up to as many empty levels that are spread over fewer than ten atoms.", "run_times": ["r²SCAN and HSE06 on the channel's crystal in our DFT code (4 atoms): 11 s on 16 vCPUs (Intel Xeon).", "melt and quench of the insulator on the channel with PET-MAD, 10 runs (285 atoms): 631 to 1,203 s each on 16 vCPUs (AMD EPYC, Intel Xeon).", "r²SCAN relaxation of the stack in our DFT code, 10 runs (375 atoms): 346 to 986 s each on 16 vCPUs (AMD EPYC, Intel Xeon).", "melt, quench and vibrations of the glass with PET-MAD, on its energy's gradient, 6 runs (108 atoms): 2,000 to 3,455 s each on 4 vCPUs (AMD EPYC, Intel Xeon).", "r²SCAN relaxation of the glass in our DFT code, 6 runs (108 atoms): 243 to 555 s each on 16 vCPUs (AMD EPYC, Intel Xeon).", "levels of the glass in our DFT code, once with HSE06 and twice with dielectric-dependent PBE0, 6 runs (108 atoms): 201 to 757 s each on 16 vCPUs (AMD EPYC, Intel Xeon)."]}